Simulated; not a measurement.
{"formula": "CuPO4", "space_group": "I-4", "property": "spin–orbit splittings at the band edges", "method": {"name": "r²SCAN with spin–orbit coupling", "program": "dft", "known_error": "In our tests on 11 semiconductors with no atom heavier than tellurium, r²SCAN's split-off energies were typically 5% under the measured ones (in Carrier and Wei, arXiv:cond-mat/0403409), while its gaps are usually too narrow, and its spin splittings have had only one test against measurement (Sakano et al., arXiv:1205.3005)."}, "notes": ["The bands, and so the gap, were made self-consistent with spin–orbit coupling, with no atom moved.", "Coordinates of k are in the reciprocal axes of the conventional cell.", "The remaining notes are on the crystal's structure and ground state.", "In our tests on oxides and fluorides of Cu or Ag that is beyond divalent, the gap in r²SCAN was typically 45 to 65% narrower than HSE06's, which may itself be too wide."], "caution": "The crystal's structure or ground state is in some doubt; see the notes after the results.", "structure": {"cell": {"a": 5.513, "c": 4.678}, "sites": [["Cu", "2a", 0, 0, 0], ["P", "2c", 0, 0.5, 0.25], ["O", "8g", 0.1219, 0.3052, 0.0619]], "relaxed_in": "r²SCAN", "starting_structure": "a calculated one from the Materials Project"}, "values": {"r²SCAN_gap_without_the_coupling_eV": 0.51, "r²SCAN_gap_with_the_coupling_eV": 0.5, "valence_top_at": "zone-boundary point k = (1, 0, 0)", "conduction_bottom_at": "Γ", "valence_spin_splitting_meV": 0, "valence_spin_splitting_coefficient_α_eV_Å": "under 0.05", "conduction_spin_splitting_meV": 0, "conduction_spin_splitting_coefficient_α_eV_Å": "under 0.05"}, "ground_state": {"method": "r²SCAN", "program": "dft", "energy_above_hull_meV_per_atom": 137, "magnetic_order": "none"}, "notes_on_the_results": {"notes": ["Without the coupling, neither edge is a threefold level that lies clear of the other bands, so no split-off energy is given.", "Spins at the valence edge: the band's two branches lie within 1 meV of each other. Near the zone-boundary point k = (1, 0, 0) they have no splitting that is linear in k, or one with a coefficient under 0.05 eV Å. The fit gives about 0.037, which is too small to be resolved here.", "Spins at the conduction edge: the band's two branches lie within 1 meV of each other. Near Γ they have no splitting that is linear in k, or one with a coefficient under 0.05 eV Å. The fit gives about 0.024, which is too small to be resolved here.", "The remaining notes are on the crystal's structure and ground state.", "Another structure of this formula, one built by analogy with a form of AuPO₄, in space group C2/c, lies 64 meV per atom below the crystal."]}, "run_times": {"this_property": ["r²SCAN+SOC single point with band energies (6 atoms, 192 k-points, with a search for the band edges over many further k-points): 10 s on 16 vCPUs (AMD EPYC)."]}}